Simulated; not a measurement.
{"formula": "MnTi2O4", "space_group": "I4_1/a", "property": "Bader charges", "method": {"name": "r²SCAN+U (U = 1.7 eV on Mn and 1.4 eV on Ti), with Bader's analysis of the density", "program": "our DFT code", "known_error": "In our tests on over 100 crystals, our DFT code's and VASP's mean charges of an element differed by 0.01 e in the median, and by about 0.3 e at most, in perchlorates, where our DFT code's match a calculation with all the electrons."}, "notes": ["A Bader charge is not an oxidation state: in a salt it's usually smaller, and in an alloy it also counts how the atoms share the space.", "Our own script averages the atoms' charges, and gives any maximum of the density on a bond between two like atoms of a non-metal or metalloid to those atoms.", "The remaining notes are on the crystal's structure and ground state.", "In our tests on oxides, the gap in r²SCAN with a U missed measured ones by 0.5 eV on average, and was about as often too wide as too narrow.", "r²SCAN+U can choose the wrong magnetic order, or give one to a crystal that really has none.", "With a U, an order of the d orbitals can distort a crystal far more than it really does."], "caution": "The crystal's structure or ground state is in some doubt; see the notes after the results.", "values": {"mean_charges_e": {"Mn": 1.5, "Ti": 2.03, "O": -1.39}, "mean_basin_volumes_Å3": {"Mn": 12.1, "Ti": 8.2, "O": 13.3}}, "structure": {"origin_choice": 2, "cell": {"a": 6.106, "c": 8.739}, "sites": [["Mn", "4a", 0, 0.25, 0.125], ["Ti", "8d", 0, 0, 0.5], ["O", "16f", 0.0119, 0.026, 0.7404]], "relaxed_in": "r²SCAN+U (U = 1.7 eV on Mn and 1.4 eV on Ti)", "starting_structure": "a calculated one from the Materials Project"}, "ground_state": {"method": "r²SCAN+U", "program": "our DFT code", "energy_above_hull_meV_per_atom": 0, "magnetic_order": "ferrimagnetic", "kind_of_order_is_decided_in_this_method": false}, "notes_on_the_results": {"notes": ["The remaining notes are on the crystal's structure and ground state.", "The crystal's relaxation began in space group Fd-3m with 14 atoms in the primitive cell, and didn't keep that symmetry.", "The lowest calculated mixture of competing phases rests on the fitted energy of Mn, with which that metal's compounds are usually off by 0.1 eV for each of its atoms, and seldom by over 0.3. Alloys and other metal-rich compounds of Mn are left out in r²SCAN+U, and one of them might lower the mixture.", "The magnetic order is undecided, since the lowest states are too close to rank with confidence.", "The gap depends on the order: in r²SCAN+U and on the same k-points, another state, with opposed spins and no net moment, has a gap that is 0.29 eV wider."]}, "run_times": {"this_property": ["Our DFT code, r²SCAN+U single point with Bader charges (14 atoms, 6×6×6 k-mesh, spin-polarised): 52 s on 16 vCPUs (AMD EPYC)."]}}